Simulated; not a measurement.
{"formula": "Li4GdUO6", "space_group": "C2", "property": "band gap", "method": {"name": "HSE06, without phonons or spin–orbit coupling", "program": "dft", "known_error": "We have no test on such magnets, and in our tests on four magnetic dioxides of actinides HSE06 missed the measured gap by 0.3 eV on average."}, "notes": ["Whether the gap is direct is judged in the zone of the magnetic cell, which is twice as large as the crystal's primitive cell and folds its bands.", "Spin–orbit coupling, which is left out, splits a partly filled f shell, and may change this gap markedly.", "The remaining notes are on the crystal's structure and ground state.", "The ground state's moments on uranium are the spins alone, without the orbital moments that spin–orbit coupling brings. The real moments on uranium, and their order, may be quite different, or they may vanish.", "r²SCAN+U can choose the wrong magnetic order, or give one to a crystal that really has none."], "values": {"band_gap_eV": 3.93, "gap_type": "direct", "least_direct_gap_eV": 3.93, "band_gap_with_spin_orbit_eV": null, "sizes_of_the_largest_moments_within_atomic_spheres_μB": {"Gd": 6.86, "U": 0.87}}, "structure": {"cell": {"a": 5.623, "b": 10.016, "c": 5.248, "beta": 108.85}, "sites": [["Li", "2a", 0, 0, 0], ["Li", "2a", 0, 0.2674, 0], ["Li", "2a", 0, 0.6216, 0], ["Li", "2b", 0, 0.1366, 0.5], ["Gd", "2b", 0, 0.8062, 0.5], ["U", "2b", 0, 0.4742, 0.5], ["O", "4c", 0.2276, 0.3188, 0.7396], ["O", "4c", 0.2326, 0.6336, 0.7512], ["O", "4c", 0.25, 0.4797, 0.2717]], "relaxed_in": "r²SCAN+U (U = 1 eV on uranium)", "starting_structure": "a calculated one from the Open Quantum Materials Database"}, "ground_state": {"method": "r²SCAN+U", "program": "dft", "energy_above_hull_meV_per_atom": 87, "band_gap_eV": 2.77, "band_gap_with_spin_orbit_eV": 2.51, "magnetic_order": "antiferromagnetic"}, "notes_on_the_results": {"notes": ["HSE06 with spin–orbit coupling isn't set up here for magnets. The change that the coupling makes in r²SCAN+U would leave a gap of 3.67 eV, but what it does to this partly filled shell there needn't hold in HSE06."]}, "run_times": {"this_property": ["HSE06 single point with band energies, 2 runs (24 atoms, 24 k-points, bands at 3 k-points, spin-polarised): 4.9 to 5.8 min each on 16 vCPUs (Intel Xeon).", "PBEsol+U single point, 2 runs (24 atoms, 12 k-points, spin-polarised): 31 to 42 s each on 4 vCPUs (Intel Xeon).", "PBEsol+U search for the lowest filling of the orbitals (24 atoms, 12 k-points, spin-polarised, light settings): 44 s on 4 vCPUs (Intel Xeon).", "Together these used 3.0 vCPU-hours."]}}